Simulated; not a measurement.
{"formula": "Th2SbN2", "space_group": "I4/mmm", "property": "optical response and colour of a metal", "method": {"name": "r²SCAN", "program": "dft", "known_error": "In our tests on 21 metals, its reflectance near 633 nm missed the measured one by 4 percentage points in the median, but by 19 to 28 in copper, TiN and AuAl₂, and in an earlier test by 38 in VN."}, "notes": ["The spectrum is that of independent particles, without local fields or spin–orbit coupling. The free electrons' damping isn't calculated, but taken as 0.1 eV. The transitions between bands are smeared by 0.1 eV, and their lifetimes, which would smooth peaks and dips, are left out.", "A reflectance is a flat surface's at normal incidence, and the colour is that of its mirror reflection in daylight. They and ε are means over polarisations. The film is free-standing and has that mean ε, and the sunlight is AM1.5G. The sphere is far smaller than the wavelength, and a value for a range is a mean over photon energy. The dip is the lowest clear local minimum from 390 to 750 nm, and its place is only rough.", "The lowest plasmon is taken as the first energy at which ε₁ rises through zero with an ε₂ under 2, or under 5 if that zero is sharp. The strongest peak of energy loss can lie far higher."], "structure": {"cell": {"a": 4.051, "c": 13.897}, "sites": [["Th", "4e", 0, 0, 0.3333], ["Sb", "2a", 0, 0, 0], ["N", "4d", 0, 0.5, 0.25]], "relaxed_in": "r²SCAN", "starting_structure": "a measured one from the Crystallography Open Database"}, "values": {"unscreened_plasma_energy_of_free_electrons_eV": 3.88, "least_unscreened_plasma_energy_over_polarisations_eV": 0.37, "polarisation_of_plasmon_and_onset": "across c", "lowest_plasmon_eV": 1.66, "interband_onset_eV": null, "width_of_clear_window_above_plasmon_eV": 0.0, "reflectance_percent": {"450 nm": 29, "550 nm": 20, "633 nm": 15, "650 nm": 15}, "permittivity_at_633_nm": {"ε1": 5.4, "ε2": 1.3}, "dip_in_reflectance": {"wavelength_nm": 660, "reflectance_percent": 15}, "interband_ε2": {"0.5 eV": 3.4, "0.75 eV": 1.1, "1 eV": 0.79, "1.25 eV": 0.58, "1.5 eV": 0.95, "2 eV": 1.1, "3 eV": 4.9, "5 eV": 9.6}, "colour_CIELAB": {"L*": 52, "a*": 0, "b*": -15, "C*": 15}, "sunlight_absorbed_by_an_opaque_piece_percent": 60, "daylight_through_a_10_nm_film_percent": 79, "width_of_hyperbolic_range_eV": 1.19, "absorption_of_a_small_sphere_in_water_um2_per_um3": {"400 to 700 nm": 4.3, "700 to 1350 nm": 18}, "mean_interband_ε2_from_800_to_2500_nm": 1.1}, "ground_state": {"method": "r²SCAN", "program": "dft", "energy_above_hull_meV_per_atom": 0, "magnetic_order": "none"}, "notes_on_the_results": {"notes": ["The free electrons' plasma energy is 3.88 eV (4.7 across c and 0.4 along c). The plasmon is given for light polarised across c, where the crystal conducts best. With the transitions between bands, the lowest plasmon lies at 1.66 eV, where that polarisation's ε₁ rises through zero and ε₂, with the free electrons' part, is 1.9. By axis, the lowest plasmons are: 1.66 eV across c and none under 8 eV (a zero at 6.08 eV is too damped) along c.", "Up to 8 eV, the mean ε₂ of the transitions between bands has a local peak of 15 at 4.0 eV. For light polarised across c, the ε₂ of the transitions between bands is already over 1 at 0.3 eV, the lowest energy that is looked at, so no onset is given. But it falls under 1 higher up. Counting only energies below 5 eV, it stays there longest from 2.04 eV, and that stretch ends at 2.58 eV. It is over 1 at the plasmon, so no clear window, in which it would stay under 1, opens there.", "At 633 nm, by axis, ε is 2.5 + 1.3i across c and 11 + 1.2i along c. Depending on the polarisation, it reflects 8% across c and 29% along c, a contrast of 21 points.", "Between 0.5 and 5 eV, a small sphere of it in water absorbs with its most prominent peak at 1.39 eV, where its cross-section for each volume is 60 μm² per μm³ and ε is −3.6 + 1.7i for the polarisation that absorbs most. The sphere's plasmon needs ε₁ near −3.5 and a small ε₂.", "From 0.3 eV, the lowest energy that is looked at, to 1.49 eV the crystal is hyperbolic: ε₁ is negative for one polarisation and positive for another, and in both larger in size than ε₂. The loss matters least at 0.84 eV, where ε is −26 + 5.0i across c and 9.6 + 0.39i along c. Its upper end is set by the negative ε₁, and just beyond it ε is −1.7 + 1.8i across c."]}, "run_times": {"this_property": ["r²SCAN single point with independent-particle optics (5 atoms, 512 k-points, 57 empty bands): 12 min on 4 vCPUs (AMD EPYC)."]}}